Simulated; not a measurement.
{"material": "amorphous NbTaO₅ on Si", "family": "amorphous insulators on silicon, germanium and other cubic channels", "design": {"channel": "Si", "host": "Nb", "guest": "Ta", "share": 0.5, "nitrogen": 0}, "what": "one cell of amorphous NbTaO₅", "formula": "Nb14Ta14O70", "method": "Quenched from the melt with the learned potential PET-MAD, which also gave the vibrations, and relaxed with its cell in r²SCAN (our DFT code). The gap with vibrations is from one snapshot, so its difference from the gap at rest is noisy. A gap is at Γ. It passes over one filled level for every 20 anions, and up to as many empty ones that are spread over fewer than ten atoms. Our DFT code is version 0.2.0, and VASP is version 6.6.1, in our patched build r10. PET-MAD gives forces in two ways, as the gradient of its energy and by a quicker direct prediction, which needn't agree with it. This cell was quenched with the gradient, and the glasses in the method's own check against measurements with the direct forces. The optical permittivity is from r²SCAN in VASP.", "check_against_measurements": {"summary": "This method failed its check, against internal photoemission from one group on 12 channels and photoemission from seven groups on silicon. Between channels, a change in the insulator's conduction edge over the channel's valence edge was 0.68 eV off (root mean square), where 0.5 was allowed and predicting no change gives 0.70. A change of insulator was 0.69 eV off for electrons, against 0.64, and 0.87 for holes, against 0.92. Without silica, both were about twice as far off as predicting no change. Against internal photoemission, the conduction edges of insulators other than silica lay 0.5 eV too low on silicon, on average, and 0.5 eV too high on germanium. Barriers for holes were 0.7 eV too high on average, and Al₂O₃'s and HfO₂'s on silicon 0.9 to 2.3 eV too high. Nine of the alloy channels weren't compared, SiGe among them. The channel's gap, which the barrier for electrons subtracts, is unchecked, as are the density, the permittivity and the bonds.", "properties": {}}, "caveats": ["By our own rule, a cell is partly crystallised if its cations' strongest Bragg peak is over half a perfect crystal's. Glassy ones have 0.15 to 0.4 of it, and some lie between.", "The hybrid's gaps of these glasses can miss those of real films by about 2 eV either way. Silica's is 9.9 eV against a measured 8.9 (Afanas'ev and Stesmans, 2000)."], "quench_ps": 13.8, "partly_crystallised": false, "density_g_cm3": 5.307, "optical_permittivity_zz": 3.943, "gap_ev": {"r2scan": 3.552, "hse06": 4.596, "dielectric_dependent_pbe0": 5.395, "dielectric_dependent_pbe0_with_vibrations": 5.28}, "cations": {"Nb": {"anions_around": 5.357, "median_bond_angstrom": 1.944}, "Ta": {"anions_around": 5.5, "median_bond_angstrom": 1.957}}, "largest_force_left_ev_angstrom": 0.028, "structure_from_learned_potential": {"lattice_angstrom": [[11.652, 0.0, 0.0], [0.0, 11.652, 0.0], [0.0, 0.0, 11.652]], "sites_fractional": [["O", 0.6867, 0.5752, 0.6956], ["Nb", 0.689, 0.695, 0.2266], ["Nb", 0.2699, 0.3301, 0.1923], ["O", 0.56, 0.2376, 0.9221], ["Ta", 0.9686, 0.2572, 0.5634], ["Ta", 0.1472, 0.7817, 0.8986], ["O", 0.5718, 0.5858, 0.1903], ["O", 0.545, 0.5676, 0.5429], ["O", 0.5769, 0.8151, 0.1741], ["O", 0.9231, 0.3307, 0.4319], ["O", 0.7659, 0.7082, 0.0678], ["O", 0.5474, 0.7952, 0.8892], ["O", 0.454, 0.5918, 0.755], ["O", 0.9891, 0.6466, 0.1148], ["O", 0.3185, 0.1025, 0.4071], ["Ta", 0.676, 0.6707, 0.5448], ["O", 0.1708, 0.6213, 0.9311], ["O", 0.4348, 0.9593, 0.035], ["O", 0.7281, 0.347, 0.3112], ["Nb", 0.8489, 0.059, 0.9257], ["O", 0.9828, 0.0901, 0.2305], ["Ta", 0.528, 0.9541, 0.5708], ["O", 0.1523, 0.9205, 0.3765], ["O", 0.9227, 0.5893, 0.7207], ["O", 0.8831, 0.1249, 0.606], ["O", 0.3149, 0.7392, 0.8276], ["O", 0.9929, 0.5008, 0.317], ["O", 0.1845, 0.018, 0.1632], ["O", 0.4115, 0.6692, 0.0493], ["Ta", 0.4708, 0.7603, 0.7659], ["O", 0.7924, 0.5722, 0.2555], ["Ta", 0.2987, 0.0271, 0.7688], ["O", 0.5487, 0.2089, 0.3494], ["Ta", 0.1777, 0.86, 0.217], ["O", 0.8649, 0.3528, 0.6544], ["O", 0.7984, 0.2081, 0.8945], ["O", 0.8113, 0.7647, 0.5954], ["Ta", 0.6904, 0.3336, 0.9351], ["Nb", 0.8989, 0.791, 0.0825], ["O", 0.9927, 0.8042, 0.9468], ["O", 0.8037, 0.8301, 0.2381], ["Ta", 0.8125, 0.4767, 0.7399], ["Nb", 0.0862, 0.5787, 0.2183], ["O", 0.6002, 0.4727, 0.9764], ["Ta", 0.4817, 0.5177, 0.0704], ["O", 0.4752, 0.1101, 0.566], ["O", 0.202, 0.8112, 0.061], ["Nb", 0.189, 0.0441, 0.468], ["O", 0.4029, 0.3828, 0.7312], ["O", 0.2285, 0.0095, 0.6199], ["Ta", 0.6581, 0.2145, 0.2279], ["O", 0.0731, 0.1531, 0.4776], ["O", 0.2555, 0.2167, 0.079], ["O", 0.208, 0.9411, 0.8628], ["O", 0.6652, 0.7167, 0.3901], ["O", 0.8535, 0.9531, 0.0547], ["Ta", 0.5343, 0.0841, 0.9758], ["Nb", 0.8517, 0.9681, 0.6085], ["O", 0.2041, 0.4807, 0.1649], ["O", 0.5741, 0.7806, 0.631], ["O", 0.1077, 0.2775, 0.2165], ["O", 0.5156, 0.3466, 0.5431], ["O", 0.0056, 0.8663, 0.2015], ["O", 0.0902, 0.3131, 0.651], ["Nb", 0.4354, 0.82, 0.1107], ["O", 0.3328, 0.3059, 0.3355], ["Ta", 0.5363, 0.4552, 0.666], ["Nb", 0.2956, 0.5636, 0.8442], ["O", 0.6765, 0.0274, 0.9439], ["Nb", 0.8756, 0.9773, 0.2746], ["Nb", 0.0979, 0.1451, 0.1217], ["Nb", 0.2502, 0.321, 0.6984], ["O", 0.4253, 0.3927, 0.15], ["O", 0.3607, 0.4734, 0.9521], ["O", 0.8607, 0.9856, 0.7862], ["O", 0.873, 0.9718, 0.4288], ["Nb", 0.8328, 0.4568, 0.3639], ["O", 0.6897, 0.9735, 0.5836], ["O", 0.0422, 0.6613, 0.5131], ["Ta", 0.4313, 0.231, 0.4589], ["O", 0.78, 0.5359, 0.4902], ["O", 0.4116, 0.9079, 0.6964], ["O", 0.6511, 0.3784, 0.7579], ["O", 0.0985, 0.7515, 0.7466], ["Nb", 0.9812, 0.7216, 0.6321], ["O", 0.4926, 0.9054, 0.4358], ["O", 0.4342, 0.0694, 0.8437], ["O", 0.8192, 0.44, 0.894], ["O", 0.2446, 0.1828, 0.783], ["O", 0.2962, 0.2803, 0.5563], ["O", 0.7513, 0.0886, 0.2512], ["O", 0.2052, 0.4781, 0.7458], ["O", 0.7112, 0.2978, 0.0927], ["O", 0.3428, 0.8422, 0.2383], ["O", 0.1581, 0.702, 0.2825], ["O", 0.9994, 0.1214, 0.992], ["O", 0.5482, 0.1436, 0.1291], ["O", 0.9905, 0.8927, 0.6062]]}, "structure_after_r2scan": {"lattice_angstrom": [[11.729, -0.198, -0.174], [-0.198, 11.666, -0.311], [-0.174, -0.311, 11.343]], "sites_fractional": [["O", 0.6776, 0.5773, 0.7122], ["Nb", 0.6957, 0.6924, 0.2294], ["Nb", 0.2789, 0.3345, 0.1981], ["O", 0.5689, 0.2295, 0.9187], ["Ta", 0.9804, 0.2661, 0.5791], ["Ta", 0.1294, 0.7801, 0.8796], ["O", 0.5733, 0.5875, 0.1787], ["O", 0.5302, 0.5641, 0.5526], ["O", 0.5808, 0.8142, 0.1741], ["O", 0.9629, 0.3763, 0.4675], ["O", 0.763, 0.6973, 0.0611], ["O", 0.5223, 0.8113, 0.9095], ["O", 0.4491, 0.595, 0.7688], ["O", 0.9857, 0.6432, 0.0927], ["O", 0.3208, 0.1067, 0.391], ["Ta", 0.6622, 0.6643, 0.5509], ["O", 0.1507, 0.6196, 0.915], ["O", 0.4395, 0.9681, 0.0535], ["O", 0.7694, 0.3515, 0.3291], ["Nb", 0.8492, 0.0586, 0.9299], ["O", 0.9986, 0.0855, 0.2338], ["Ta", 0.5237, 0.9468, 0.571], ["O", 0.1513, 0.9286, 0.3715], ["O", 0.9101, 0.603, 0.7273], ["O", 0.8872, 0.1309, 0.6033], ["O", 0.302, 0.7422, 0.8237], ["O", 0.9983, 0.4928, 0.2845], ["O", 0.1933, 0.0144, 0.1586], ["O", 0.4047, 0.6581, 0.028], ["Ta", 0.4577, 0.7632, 0.771], ["O", 0.7985, 0.5836, 0.2746], ["Ta", 0.2942, 0.0213, 0.7684], ["O", 0.5677, 0.217, 0.3599], ["Ta", 0.1809, 0.858, 0.2095], ["O", 0.8731, 0.3563, 0.6721], ["O", 0.801, 0.2106, 0.9141], ["O", 0.7964, 0.767, 0.6065], ["Ta", 0.6944, 0.3346, 0.9406], ["Nb", 0.8987, 0.7814, 0.0708], ["O", 0.9749, 0.7999, 0.9221], ["O", 0.8052, 0.828, 0.2337], ["Ta", 0.8078, 0.4804, 0.7501], ["Nb", 0.0888, 0.5764, 0.1943], ["O", 0.5858, 0.4668, 0.9579], ["Ta", 0.4756, 0.5101, 0.0599], ["O", 0.4795, 0.1034, 0.5616], ["O", 0.1782, 0.8066, 0.0478], ["Nb", 0.19, 0.0608, 0.4598], ["O", 0.4175, 0.3723, 0.7509], ["O", 0.2279, 0.0184, 0.612], ["Ta", 0.6745, 0.2291, 0.2376], ["O", 0.0745, 0.1667, 0.4757], ["O", 0.2609, 0.216, 0.0784], ["O", 0.1941, 0.9386, 0.855], ["O", 0.6558, 0.7131, 0.3963], ["O", 0.8567, 0.9526, 0.0562], ["Ta", 0.5404, 0.081, 0.9798], ["Nb", 0.8487, 0.9737, 0.5974], ["O", 0.2133, 0.479, 0.1622], ["O", 0.5666, 0.7818, 0.6436], ["O", 0.1247, 0.2724, 0.2293], ["O", 0.514, 0.3474, 0.553], ["O", 0.0039, 0.8616, 0.1938], ["O", 0.098, 0.2973, 0.6869], ["Nb", 0.4485, 0.8168, 0.0937], ["O", 0.3487, 0.3157, 0.3451], ["Ta", 0.5375, 0.4588, 0.6821], ["Nb", 0.2893, 0.5684, 0.8553], ["O", 0.6786, 0.0231, 0.9441], ["Nb", 0.8793, 0.9824, 0.2595], ["Nb", 0.111, 0.1415, 0.1214], ["Nb", 0.2663, 0.3123, 0.714], ["O", 0.4323, 0.3889, 0.149], ["O", 0.3365, 0.4589, 0.9535], ["O", 0.8606, 0.9922, 0.7818], ["O", 0.8689, 0.9789, 0.4195], ["Nb", 0.8613, 0.4772, 0.3873], ["O", 0.6868, 0.9716, 0.5793], ["O", 0.9718, 0.6306, 0.4843], ["Ta", 0.4402, 0.2267, 0.4585], ["O", 0.7645, 0.5365, 0.5059], ["O", 0.398, 0.8992, 0.6868], ["O", 0.6592, 0.3742, 0.7562], ["O", 0.0921, 0.744, 0.7172], ["Nb", 0.956, 0.7165, 0.6164], ["O", 0.4851, 0.8911, 0.4322], ["O", 0.436, 0.0527, 0.8459], ["O", 0.8195, 0.4501, 0.9077], ["O", 0.2578, 0.1776, 0.8008], ["O", 0.2998, 0.2587, 0.5684], ["O", 0.768, 0.1048, 0.239], ["O", 0.2285, 0.4792, 0.7293], ["O", 0.7047, 0.3263, 0.1056], ["O", 0.3405, 0.8281, 0.2147], ["O", 0.1496, 0.7029, 0.2762], ["O", 0.004, 0.1204, 0.9919], ["O", 0.5612, 0.155, 0.1334], ["O", 0.978, 0.886, 0.5934]]}, "run_times": ["r²SCAN and HSE06 on the channel's crystal in our DFT code (8 atoms): 26 s on 16 vCPUs (Intel Xeon).", "melt and quench of the insulator on the channel with PET-MAD, 10 runs (216 atoms): 1,036 to 6,922 s each on 16 vCPUs (AMD EPYC).", "r²SCAN relaxation of the stack in our DFT code, 10 runs (216 atoms): 163 to 424 s each on 16 vCPUs (AMD EPYC, Intel Xeon).", "melt, quench and vibrations of the glass with PET-MAD, on its energy's gradient, 6 runs (98 atoms): 2,170 to 2,388 s each on 4 vCPUs (Intel Xeon).", "r²SCAN relaxation of the glass in our DFT code, 6 runs (98 atoms): 150 to 991 s each on 16 vCPUs (AMD EPYC, Intel Xeon).", "levels of the glass in our DFT code, once with HSE06 and twice with dielectric-dependent PBE0, 6 runs (98 atoms): 234 to 386 s each on 16 vCPUs (AMD EPYC)."]}